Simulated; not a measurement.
{"formula": "Rb2Se3O7", "space_group": "P-1", "property": "refractive index and optical absorption", "method": {"name": "r²SCAN by independent particles, moved to HSE06's gap, without excitons, local fields, phonons or spin–orbit coupling", "program": "dft", "known_error": "In our tests on 54 crystals with direct gaps over 1.2 eV, it missed the refractive index measured below the gap by 3% on average, while Abbe numbers were about a quarter too high, and absorption near the edge was often only half the measured."}, "notes": ["Local fields, which are strong in a molecule or a molecular ion, would lower the index most along its bonds, and can halve the birefringence.", "Coordinates of k are in the reciprocal axes of the conventional cell.", "The remaining notes are on the crystal's structure and ground state.", "The gap in r²SCAN is typically 20 to 30% too narrow, by our tests."], "structure": {"cell": {"a": 6.564, "b": 6.989, "c": 11.144, "alpha": 76.95, "beta": 74.26, "gamma": 72.25}, "sites": [["Rb", "2i", 0.0484, 0.3423, 0.3364], ["Rb", "2i", 0.3009, 0.385, 0.9356], ["Se", "2i", 0.1145, 0.8581, 0.2088], ["Se", "2i", 0.3761, 0.9409, 0.8189], ["Se", "2i", 0.4593, 0.2549, 0.5592], ["O", "2i", 0.05, 0.7066, 0.1385], ["O", "2i", 0.1331, 0.9043, 0.7942], ["O", "2i", 0.1997, 0.2906, 0.5574], ["O", "2i", 0.2959, 0.9628, 0.1028], ["O", "2i", 0.4566, 0.4003, 0.6585], ["O", "2i", 0.4808, 0.0108, 0.3412], ["O", "2i", 0.4884, 0.296, 0.1501]], "relaxed_in": "r²SCAN", "starting_structure": "a guess, made by putting other elements into another crystal's structure, and relaxing or resizing it with learned potentials"}, "values": {"refractive_index_at_long_wavelengths": 1.74, "electronic_permittivity": 3.03, "refractive_index_at_589_nm": 1.77, "refractive_index_at_589_nm_by_polarisation": {"at 20° from c": 1.69, "at 20° from b": 1.81, "at 16° from a": 1.82}, "birefringence_at_long_wavelengths": 0.12, "birefringence_at_589_nm": 0.132, "abbe_number": 32, "onset_of_direct_absorption_at_1_per_μm_eV": 5.28, "onset_above_band_gap_eV": 0.08, "onset_of_direct_absorption_at_10_per_μm_eV": 5.34, "direct_absorption_at_589_nm_per_μm": 0, "efficiency_of_an_ideal_solar_cell_0.5_μm_thick_by_direct_absorption_percent": 0.0}, "ground_state": {"method": "r²SCAN", "program": "dft", "energy_above_hull_meV_per_atom": 0, "magnetic_order": "none"}, "notes_on_the_results": {"notes": ["Every transition is moved up by 1.02 eV, which makes the least direct gap 5.28 eV, as in HSE06. The band gap in HSE06 is 5.20 eV, and without phonons nothing is absorbed between the two.", "The transition across r²SCAN's least direct gap, at a point near k = (0.14, 0.48, −0.22), is weak: its Kane energy 2|p|²/m is 0.02 eV, as a mean over polarisations. The first transition at that point whose mean Kane energy is 1 eV or more lies 0.35 eV higher. But absorption is strong just above that gap, so the transition across the least direct gap doesn't describe the edge.", "The polarisations' onsets lie close together: their spread, from where one reaches 1 per μm to where all do, is 0.07 eV.", "Up to 12 eV, the mean ε₂, smoothed by 0.1 eV, has 5 peaks, of which the lowest in energy and the most prominent are 3.4 at 5.6 eV, 3.5 at 6.9 eV, 2.5 at 8.7 eV and 3.6 at 11.7 eV.", "The onsets share the error of HSE06's gap. In our tests on crystals other than halides to which it gave 4 to 6 eV, HSE06 missed 14 measured band gaps by 0.4 eV on average, nearly always too narrow, and 28 edges of absorption by as much, either way."]}, "run_times": {"this_property": ["HSE06 single point with band energies (24 atoms, 18 k-points, bands at 9 k-points): 57 s on 16 vCPUs (Intel Xeon).", "r²SCAN single point with independent-particle optics (24 atoms, 40 k-points, 20-point k-mesh for the optics, 198 bands, k·p interpolation between the k-points): 82 s on 16 vCPUs (Intel Xeon).", "r²SCAN single point with independent-particle optics (24 atoms, 40 k-points, 1 k-point for the optics, 48 empty bands): 25 s on 16 vCPUs (Intel Xeon).", "Together these used 44 vCPU-minutes."]}}